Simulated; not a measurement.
{"formula": "ScAu4In", "space_group": "C2/m", "property": "orbital make-up of the electronic states", "method": {"name": "r²SCAN, with Löwdin's projections of the states", "program": "our DFT code", "known_error": "In our tests on 61 crystals, our DFT code and VASP agreed within 0.05 eV on a centre and 1 point on a share nine times in ten, but another choice of orbitals often changes a share by 10 to 60% of itself, and typically moves a centre by 0.1 eV, or by 0.3 for an early metal's d and 0.7 for a metal's p."}, "notes": ["Our DFT code projects the states on free atoms' orbitals, made orthogonal by Löwdin's method, and our own script averages over energy, so counts and shares are approximate.", "A shell's centre is the mean energy of the middle 80% of its filled states, over all its element's atoms, and its marks are the means around their 10% and 90% points. Its count includes its share of the bonds, so a formally empty shell has one too.", "Energies are from the Fermi level, and states are counted down to −12 eV, or −17 for Sc 3d, In 5s and In 5p. A shell may have gaps between its marks, so its centre is a mean and needn't be a level. Weight in a distant band can pull a mark far out, and the centre too.", "Densities of states are of both spins, and are converged to about 5%, except beside narrow peaks and in dips. Those at the Fermi level are averaged over about 0.1 eV, so beside a steep edge they take in its tail.", "The rest of the states lies in shells that aren't named, such as most elements' outer s, or in no orbital, as between the atoms. Most metals' empty p shells aren't projected on, so their neighbours' counts and shares take in part of that weight.", "The d shell of Sc is wide enough to take in part of the neighbours' states, so its weight in the filled states and at the Fermi level can be too high.", "These states are calculated without spin–orbit coupling, which would split Au 5d and In 5p."], "structure": {"cell": {"a": 9.283, "b": 3.714, "c": 6.963, "beta": 110.75}, "sites": [["Sc", "2a", 0, 0, 0], ["Au", "4i", 0.3351, 0, 0.6769], ["Au", "4i", 0.3354, 0, 0.1576], ["In", "2c", 0, 0, 0.5]], "relaxed_in": "r²SCAN", "starting_structure": "a calculated one from the Alexandria database"}, "values": {"filled_shells": {"Sc 3d": {"electrons_per_atom": 1.9, "centre_eV": -2.75, "lower_mark_eV": -6.2, "upper_mark_eV": -0.3}, "Au 5d": {"electrons_per_atom": 9.6, "centre_eV": -4.8, "lower_mark_eV": -6.2, "upper_mark_eV": -3.3}, "In 5s": {"electrons_per_atom": 1.4, "centre_eV": -5.83, "lower_mark_eV": -8.9, "upper_mark_eV": -0.9}, "In 5p": {"electrons_per_atom": 2.4, "centre_eV": -3.93, "lower_mark_eV": -7.3, "upper_mark_eV": -0.6}}, "states_at_the_fermi_level_per_eV_per_atom": 0.32, "mean_states_per_eV_per_atom_in_ranges_from_the_fermi_level": {"−1.5 to 0 eV": 0.34, "−0.3 to 0 eV": 0.34, "0 to 0.3 eV": 0.33, "0 to 1.5 eV": 0.34}, "shares_at_the_fermi_level_percent": {"Sc 3d": 33, "In 5p": 16, "Au 5d": 11, "In 5s": 5, "the rest": 36}, "states_at_the_fermi_level_per_eV_per_atom_of_its_element": {"Sc 3d": 0.63, "Au 5d": 0.051, "In 5s": 0.1, "In 5p": 0.31}}, "ground_state": {"method": "r²SCAN", "program": "our DFT code", "energy_above_hull_meV_per_atom": 19, "magnetic_order": "none"}, "notes_on_the_results": {"notes": ["Within 1.5 eV of the Fermi level the density of states, per eV and atom and averaged over about 0.1 eV, is highest (0.57) at +1.35 eV. Within 1.5 eV of the Fermi level it is lowest (0.19) at +0.70 eV."]}, "run_times": {"this_property": ["Our DFT code, r²SCAN single point with density of states (6 atoms, 600 k-points, 3,610-point k-mesh for the density of states): 28 s on 16 vCPUs (AMD EPYC)."]}}